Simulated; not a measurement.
{"formula": "Rb2ZnBr4", "space_group": "P2_1/c", "property": "refractive index and optical absorption", "method": {"name": "r²SCAN+rVV10 by independent particles, moved to HSE06's gap, without excitons, local fields, phonons or spin–orbit coupling", "program": "dft", "known_error": "In our tests on 54 crystals with direct gaps over 1.2 eV, it missed the refractive index measured below the gap by 3% on average, while Abbe numbers were about a quarter too high, and absorption near the edge was often only half the measured."}, "notes": ["The onsets rest on HSE06's gap, which is too narrow in such halides, and leave out excitons, which lower a real edge and so take back part of that error. In our tests on five, that gap lay from 1.5 eV under the measured edge of absorption to 0.3 above it.", "The remaining notes are on the crystal's structure and ground state.", "The gap of a halide in r²SCAN+rVV10 is typically 25 to 35% too narrow, by our tests."], "caution": "Some of these results are doubtful; see the notes after them.", "structure": {"cell": {"a": 7.487, "b": 9.576, "c": 15.439, "beta": 120.88}, "sites": [["Rb", "4e", 0.1035, 0.0104, 0.3253], ["Rb", "4e", 0.3409, 0.1186, 0.1065], ["Zn", "4e", 0.3272, 0.7246, 0.0777], ["Br", "4e", 0.1012, 0.6875, 0.6332], ["Br", "4e", 0.2169, 0.6691, 0.4165], ["Br", "4e", 0.344, 0.0241, 0.5813], ["Br", "4e", 0.3304, 0.1897, 0.8041]], "relaxed_in": "r²SCAN+rVV10", "starting_structure": "a calculated one from the Materials Project"}, "values": {"refractive_index_at_long_wavelengths": 1.72, "electronic_permittivity": 2.96, "refractive_index_at_589_nm": 1.75, "refractive_index_at_589_nm_by_polarisation": {"along a": 1.75, "perpendicular to the ab plane": 1.75, "along b": 1.76}, "birefringence_at_long_wavelengths": 0.016, "birefringence_at_589_nm": 0.017, "abbe_number": 35, "onset_of_direct_absorption_at_1_per_μm_eV": 5.13, "onset_above_band_gap_eV": 0.07, "onset_of_direct_absorption_at_10_per_μm_eV": 5.8, "direct_absorption_at_589_nm_per_μm": 0, "efficiency_of_an_ideal_solar_cell_0.5_μm_thick_by_direct_absorption_percent": 0.0}, "ground_state": {"method": "r²SCAN+rVV10", "program": "dft", "energy_above_hull_meV_per_atom": 0, "magnetic_order": "none"}, "notes_on_the_results": {"notes": ["Every transition is moved up by 0.68 eV, which makes the least direct gap 5.07 eV, as in HSE06. That is also its band gap.", "The transition across r²SCAN+rVV10's least direct gap, at Γ, is allowed: its Kane energy 2|p|²/m is 2.47 eV, as a mean over polarisations.", "Some polarisation reaches 1 per μm at 5.07 eV, and at 5.37 eV all of them do, a spread of 0.29 eV. The first polarisation lies at 25° from a and the last along b, 90° apart.", "Up to 12 eV, the mean ε₂, smoothed, has peaks of 2.2 at 6.5 eV and 5.3 at 8.1 eV.", "Spin–orbit coupling, which is left out, narrows the band gap by 0.09 eV, and may move the onsets by as much."]}, "run_times": {"this_property": ["HSE06 single point with band energies (28 atoms, 6 k-points, bands at 6 k-points): 39 s on 32 vCPUs (AMD EPYC).", "r²SCAN+rVV10 single point with independent-particle optics, 2 runs (28 atoms, 24 k-points): 32 s (1 k-point for the optics, 76 empty bands) and 14 min (162 empty bands) on 16 vCPUs (AMD EPYC).", "Together these used 4.2 vCPU-hours."]}}